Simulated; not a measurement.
{"formula": "PtTeS", "space_group": "P3m1", "property": "optical response and colour of a metal", "method": {"name": "r²SCAN+rVV10", "program": "dft", "known_error": "In our tests on 21 metals, its reflectance near 633 nm missed the measured one by 4 percentage points in the median, but by 19 to 28 in copper, TiN and AuAl₂, and in an earlier test by 38 in VN."}, "notes": ["The spectrum is that of independent particles, without local fields or spin–orbit coupling. The free electrons' damping isn't calculated, but taken as 0.1 eV. The transitions between bands are smeared by 0.1 eV, and their lifetimes, which would smooth peaks and dips, are left out.", "A reflectance is a flat surface's at normal incidence, and the colour is that of its mirror reflection in daylight. They and ε are means over polarisations. The film is free-standing and has that mean ε, and the sunlight is AM1.5G. The sphere is far smaller than the wavelength, and a value for a range is a mean over photon energy. The dip is the lowest clear local minimum from 390 to 750 nm, and its place is only rough.", "Local fields would change ε most for light polarised perpendicular to its layers.", "The lowest plasmon is taken as the first energy at which ε₁ rises through zero with an ε₂ under 2, or under 5 if that zero is sharp. The strongest peak of energy loss can lie far higher. Over 8 eV ε₁ often grazes zero, so the plasmon can be many eV wide, and another zero could have counted. Its energy hasn't been tested against measurement."], "values": {"unscreened_plasma_energy_of_free_electrons_eV": 2.49, "least_unscreened_plasma_energy_over_polarisations_eV": 2.39, "polarisation_of_plasmon_and_onset": "none, as they are those of the mean ε", "lowest_plasmon_eV": 20.56, "interband_onset_eV": null, "reflectance_percent": {"450 nm": 61, "550 nm": 56, "633 nm": 53, "650 nm": 53}, "permittivity_at_633_nm": {"ε1": 6.6, "ε2": 25}, "dip_in_reflectance": {"wavelength_nm": 720, "reflectance_percent": 53}, "interband_ε2": {"0.5 eV": 5.0, "0.75 eV": 15, "1 eV": 30, "1.25 eV": 51, "1.5 eV": 32, "2 eV": 25, "3 eV": 15, "5 eV": 6.8}, "colour_CIELAB": {"L*": 80, "a*": -1, "b*": -4, "C*": 4}, "sunlight_absorbed_by_an_opaque_piece_percent": 43, "daylight_through_a_10_nm_film_percent": 16, "width_of_hyperbolic_range_eV": 0.0, "absorption_of_a_small_sphere_in_water_um2_per_um3": {"400 to 700 nm": 11, "700 to 1350 nm": 3.6}, "mean_interband_ε2_from_800_to_2500_nm": 29}, "structure": {"cell": {"a": 3.827, "c": 4.959}, "sites": [["Pt", "1a", 0, 0, 0], ["Te", "1b", "1/3", "2/3", 0.2857], ["S", "1c", "2/3", "1/3", 0.7638]], "relaxed_in": "r²SCAN+rVV10", "starting_structure": "a calculated one from the Alexandria database"}, "ground_state": {"method": "r²SCAN+rVV10", "program": "dft", "energy_above_hull_meV_per_atom": 54, "magnetic_order": "none"}, "notes_on_the_results": {"notes": ["The free electrons' plasma energy is 2.49 eV (2.5 across c and 2.4 along c). The mean ε₁ first rises through zero at 0.38 eV, but with an ε₂ of 14 that is too damped to count as a plasmon. The lowest zero that is sharp, or has little loss, is the plasmon at 20.56 eV.", "Up to 8 eV, the mean ε₂ of the transitions between bands has local peaks of 51 at 1.3 eV and 7.5 at 4.8 eV. It is already over 1 at 0.3 eV, the lowest energy that is looked at, so no onset is given. A clear window, in which it stays under 1 just above the plasmon, is looked for only where the plasmon lies under 5 eV.", "At 633 nm, by axis, ε is 3.7 + 30i across c and 13 + 15i along c. Depending on the polarisation, it reflects 58% across c and 43% along c, a contrast of 15 points.", "Between 0.5 and 5 eV, a small sphere of it in water absorbs with its most prominent peak at 4.13 eV, where its cross-section for each volume is 66 μm² per μm³ and ε is −2.2 + 6.3i for the polarisation that absorbs most. The sphere's plasmon needs ε₁ near −3.5 and a small ε₂.", "From 6.21 eV to 7.08 eV, ε₁ is negative for one polarisation and positive for another, and that is the widest of several such stretches. But to count as hyperbolic it has to be larger in size than ε₂ in both, and no such range is 0.05 eV wide. Within that stretch it comes nearest at 6.88 eV, where ε is 0.64 + 6.0i across c and −0.67 + 4.6i along c."]}, "run_times": {"this_property": ["r²SCAN+rVV10 single point with independent-particle optics (3 atoms, 972 k-points, 45 bands, k·p interpolation between the k-points): 36 s on 4 vCPUs (AMD EPYC)."]}}